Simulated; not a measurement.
{"formula": "CsCuNpS3", "space_group": "Cmcm", "property": "a calculation that gave no result", "of": {"calculation": "the spins' linear response", "settings": {"transition": "Curie", "functional": "r2SCAN"}}, "method": {"name": "the spins' linear response, for the crystal as relaxed in r²SCAN+rVV10", "program": "dft"}, "notes": ["The remaining notes are on the crystal's structure and ground state.", "A partly filled 5f shell has several states in r²SCAN, and a calculation can end in one that is up to 0.1 eV per atom above the lowest, with another gap and another ranking of the magnetic orders.", "The ground state's moments on neptunium are the spins alone, without the orbital moments that spin–orbit coupling brings. The real moments on neptunium, and their order, may be quite different, or they may vanish.", "r²SCAN puts the filled 5f levels of neptunium too high and the empty ones too low, so the real gap may be much wider than r²SCAN's.", "r²SCAN+rVV10 can choose the wrong magnetic order, or give one to a crystal that really has none."], "caution": "The crystal's structure or ground state is in some doubt; see the notes after the results.", "structure": {"cell": {"a": 3.984, "b": 15.132, "c": 10.293}, "sites": [["Cs", "4c", 0, 0.2602, 0.25], ["Cu", "4c", 0, 0.5354, 0.25], ["Np", "4a", 0, 0, 0], ["S", "4c", 0, 0.9489, 0.25], ["S", "8f", 0, 0.3856, 0.5598]], "relaxed_in": "r²SCAN+rVV10", "starting_structure": "a measured one from the Crystallography Open Database"}, "ground_state": {"method": "r²SCAN+rVV10", "program": "dft", "energy_above_hull_meV_per_atom": 0, "magnetic_order": "ferromagnetic", "kind_of_order_is_decided_in_this_method": false}, "notes_on_the_results": {"notes": ["The calculation in r²SCAN gave no ordering temperature. In this calculation its electrons settled in a metallic state, which is probably not their lowest, so there are no values.", "The remaining notes are on the crystal's structure and ground state.", "The magnetic order is undecided, since the states that were compared may fill their orbitals differently."]}, "run_times": {"this_calculation": ["r²SCAN single point (12 atoms, 81 k-points, spin-polarised, light settings): 64 s on 4 vCPUs (AMD EPYC)."]}}